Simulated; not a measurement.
{"formula": "FeSb2O4", "space_group": "P4_2/mbc", "property": "the electronic and static permittivities, Born charges and optical vibrations at Γ", "method": {"name": "the dielectric response, starting from the crystal as relaxed in HSEsol", "program": "our DFT code", "run_in": "HSEsol", "as_run": ["Our DFT code calculated the response to a field and the vibrations at Γ by perturbation theory in HSEsol, for the relaxed crystal, in its magnetic order. The force constants come from a coarser k-mesh than usual, on which soft polar vibrations come out too soft."], "by_quantity": ["birefringence: HSEsol, of the electrons alone, at long wavelengths; in size", "refractive index: HSEsol, of the electrons alone, at long wavelengths"], "in_general": "Perturbation theory gives the electronic permittivity and, except in most magnets, the Born charges. Where it can't take the ground state's functional, another stands in. Harmonic vibrations give the ions' part. Against measurements, r²SCAN's electronic permittivity was typically 5% off (HSE06's 2%), at worst 31% high or 66% low, and the top frequency 3%. Across 120 crystals, r²SCAN's static permittivity was typically 4% off below 20, and 21% above. Our DFT code gives the electrons' response and force constants. A repeat uses VASP. Our own scripts take slopes where runs give only forces or Berry phases, impose symmetry and sum rules, find the modes, and apply Gonze and Lee's formulas."}, "caution": "Some of these results are doubtful; see the notes after them.", "structure": {"cell": {"a": 8.567, "c": 5.848}, "sites": [["Fe", "4d", 0, 0.5, 0.25], ["Sb", "8h", 0.166, 0.1753, 0], ["O", "8g", 0.1785, 0.6785, 0.25], ["O", "8h", 0.1411, 0.3993, 0]], "relaxed_in": "HSEsol", "starting_structure": "a measured one from the Crystallography Open Database"}, "values": {"electronic_permittivity": 4.5, "static_permittivity": null, "refractive_index": 2.121, "birefringence": 0.058, "lowest_optical_vibration_at_Γ_in_cm⁻¹": -77, "highest_vibration_at_Γ_without_the_longitudinal_shift_in_cm⁻¹": 762, "highest_vibration_at_Γ_with_the_longitudinal_shift_in_cm⁻¹": 762}, "notes_on_the_results": {"notes": ["Our DFT code calculated the response to a field and the vibrations at Γ by perturbation theory in HSEsol, for the relaxed crystal, in its magnetic order. The force constants come from a coarser k-mesh than usual, on which soft polar vibrations come out too soft.", "Electronic permittivity ε∞, with the ions held: 4.41 in the plane of a and b and 4.66 along c, with a mean of 4.50. Well below the gap and above the vibrations, the mean gives a refractive index of 2.121, and the birefringence is 0.058, with the higher index for a field along c.", "Born charges in e, as means over directions: Fe +2.38 (principal values +2.17, +2.37 and +2.60), Sb +3.15 (principal values +2.37, +3.53 and +3.56), O1 −2.18 (principal values −3.59, −1.93 and −1.01), O2 −2.17 (principal values −3.26, −1.82 and −1.43).", "The static permittivity is too unsure to count as a result. A vibration at Γ is imaginary, at 77i cm⁻¹, so in HSEsol the crystal would distort, unless zero-point motion or heat holds it. The ions' response holds only at a minimum. Moving the atoms along the vibration at 77i cm⁻¹ would lower the space group to C2/c or P2_1/c, or further, depending on how its components are combined. As calculated, the static permittivity would be 9.05 in the plane of a and b and 12.2 along c, with a mean of 10.1.", "Optical vibrations at Γ, without the longitudinal shift, run from 77i to 762 cm⁻¹, and number 81. The lowest one's kinetic energy is 94% O, and the highest one's 93% O. With the field that a long polar wave brings, the polar vibrations reach 741 cm⁻¹ at most, so the highest frequency is still the 762 of one that isn't polar.", "By site, the lowest vibration's kinetic energy is 54% O2 and 40% O1."], "on_the_method": {"caveats": ["The static permittivity is too unsure to count as a result. A vibration at Γ is imaginary, at 77i cm⁻¹, so in HSEsol the crystal would distort, unless zero-point motion or heat holds it."]}}, "run_times": {"this_calculation": ["Our DFT code, HSEsol DFPT Γ-point phonons with their ground state (28 atoms, 8 k-points, spin-polarised): 72 min on 32 vCPUs (AMD EPYC).", "Our DFT code, HSEsol single point (28 atoms, 24 k-points, spin-polarised): 9.0 min on 16 vCPUs (Intel Xeon).", "Our DFT code, HSEsol DFPT permittivity and Born charges with their ground state (28 atoms, 24 k-points, spin-polarised): 33 min on 32 vCPUs (AMD EPYC).", "Together these used 58 vCPU-hours."]}}